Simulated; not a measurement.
{"formula": "CuSbSe2", "space_group": "Pnma", "property": "point defect", "of": {"defect": "F on Se's site", "site": ["Se", "4c", 0.3756, 0.25, 0.5972]}, "method": {"name": "HSE06 supercell at one k-point, with the atoms held where r²SCAN+rVV10 left them after a search in PBEsol, and corrected for its size", "program": "VASP 6.6.1, with our DFT code for the band gap and the permittivities, and pydefect 0.10.1 for the correction", "known_error": "Twenty donors' levels were 0.13 eV from measured ones on average, but the eight deeper than 0.1 eV were 0.3 off and the worst 1.2."}, "notes": ["Charges from +1 to −1 were calculated, in a supercell of 64 atoms whose images lie 10.2 Å apart. There, at one mean-value k-point, away from Γ, VASP relaxed twelve defect structures with PBEsol, and then, with r²SCAN+rVV10, the best at each charge that the defect held. A relaxation stops, often at its first step in the second functional, once it is predicted to gain under 4 meV more in the first or 8 meV in the second, and that gain is counted. One that runs out of steps may have up to 50 meV left. The size correction (after Kumagai and Oba) uses a static permittivity of 16 to 55 by axis. Of two sites it is on the one that is lowest at a charge of +1, by 0.52 eV in PBEsol. Its other charges were started only there, and on another site its levels may differ.", "Only the nearest neighbours are listed, so longer bonds may be left out.", "The remaining notes are on the crystal's structure and ground state.", "r²SCAN+rVV10 puts Cu's and Ag's filled d levels too high, so such a compound's gap is typically 0.6 to 1.1 eV too narrow, and can close."], "values": {"host_band_gap_eV": 1.21, "stable_charges": [1, -1], "transition_levels": [{"charges": "+1/-1", "above_valence_band_eV": 0.79, "below_conduction_band_eV": 0.42}]}, "structure": {"cell": {"a": 6.347, "b": 3.969, "c": 14.923}, "sites": [["Cu", "4c", 0.2462, 0.25, 0.1716], ["Sb", "4c", 0.2749, 0.25, 0.9404], ["Se", "4c", 0.1213, 0.25, 0.3236], ["Se", "4c", 0.3756, 0.25, 0.5972]], "relaxed_in": "r²SCAN+rVV10", "starting_structure": "a calculated one from the Materials Project"}, "ground_state": {"method": "r²SCAN+rVV10", "program": "our DFT code", "energy_above_hull_meV_per_atom": 0, "magnetic_order": "none"}, "notes_on_the_results": {"notes": ["VASP then ran HSE06 on three of the defect's structures and on the perfect cell, with the atoms held. Those are the states that were stable in r²SCAN or might become so, and the hybrid hasn't tested any other charge. The valence-band top is the perfect cell's highest level, moved by r²SCAN's step from its k-point to the true top, and the gap of 1.2 eV is HSE06's by our DFT code. These values leave out spin–orbit coupling, which narrows the ground state's gap by 0.04 eV.", "As the Fermi level rises through the gap, the defect's charge goes from +1 to −1. (+1/−1) lies 0.79 eV above the valence-band top and 0.42 eV below the conduction-band bottom. It takes more than one electron at once (negative U), and there the charge 0 lies 0.31 eV higher.", "Counting from the valence-band top, the study from r²SCAN+rVV10's energies, in the same gap, has (+1/−1) at 0.78 eV.", "At a charge of +1, it has 1 Sb at 1.96 Å, where Se had 2 Cu at 2.40 Å and 1 Sb at 2.60 Å (of which 2 Cu are now 3.43 Å away), and lies 0.7 Å off the site. At a charge of −1, it has 1 Sb at 2.08 Å, where Se had 2 Cu at 2.40 Å and 1 Sb at 2.60 Å (of which 2 Cu are now 3.51 Å away and 1 Sb is now 3.05 Å away), and lies 1.2 Å off the site."]}, "run_times": {"this_property": ["Our DFT code, r²SCAN single point, 2 runs (16 atoms): 11 s (24 k-points) and 31 s (112 k-points) on 4 vCPUs (AMD EPYC).", "Our DFT code, r²SCAN single point with band energies, 3 runs (16 atoms, 72 k-points): from 9 s (bands at 32 k-points) to 17 s (bands at 95 k-points) on 16 vCPUs (AMD EPYC), summing to 36 s.", "Our DFT code, r²SCAN single point with band energies, 2 runs (16 atoms): 22 s (72 k-points, bands at 6 k-points) and 24 s (64 k-points, bands at 4 k-points) on 4 vCPUs (AMD EPYC).", "Our DFT code, HSE06 single point with band energies (16 atoms, 64 k-points, bands at 3 k-points): 3.3 min on 32 vCPUs (AMD EPYC).", "Our DFT code, HSE06 single point (16 atoms, 64 k-points): 2.2 min on 32 vCPUs (AMD EPYC).", "Our DFT code, r²SCAN DFPT Γ-point phonons, permittivity and Born charges with their ground state (16 atoms, 72 k-points, 200-point k-mesh for the density and further k-points of its own for the field's response): 6.0 min on 16 vCPUs (AMD EPYC).", "pydefect, finite-size charge corrections, 13 runs: 2 to 3 s each on 4 vCPUs (AMD EPYC), summing to 37 s.", "Its runs, timed or not, include those on the perfect crystal, and the semilocal search for the defect's structures."]}}